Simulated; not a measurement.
{"formula": "NaP7", "space_group": "I4_1/acd", "property": "band gap", "method": {"name": "HSE06, without phonons or spin–orbit coupling, but for the values that name the coupling", "program": "dft", "known_error": "In our tests on 150 semiconductors to which it gave 1 to 4 eV, HSE06 missed the measured gap by 0.3 eV on average, and was up to about 1 eV too narrow in ionic ones."}, "structure": {"origin_choice": 2, "cell": {"a": 14.336, "c": 14.903}, "sites": [["Na", "16f", 0.1154, 0.3654, 0.125], ["P", "16e", 0.4757, 0, 0.25], ["P", "32g", 0.0698, 0.0594, 0.3512], ["P", "32g", 0.0871, 0.0746, 0.0772], ["P", "32g", 0.1823, 0.0428, 0.9647]], "relaxed_in": "r²SCAN", "starting_structure": "a calculated one from the Materials Project"}, "values": {"band_gap_eV": 2.48, "gap_type": "direct", "valence_top_at": "Γ", "conduction_bottom_at": "Γ", "least_direct_gap_eV": 2.48, "band_gap_with_spin_orbit_eV": 2.48}, "ground_state": {"method": "r²SCAN", "program": "dft", "energy_above_hull_meV_per_atom": 0, "band_gap_eV": 1.97, "magnetic_order": "none"}, "notes_on_the_results": {"notes": ["Spin–orbit coupling doesn't change the gap in r²SCAN on this structure, and so is taken not to change HSE06's."]}, "run_times": {"this_property": ["HSE06 single point with band energies (64 atoms, 4 k-points, bands at 2 k-points): 38 s on 32 vCPUs (Intel Xeon).", "r²SCAN+SOC single point with band energies (64 atoms, 2×2×2 k-mesh, with a search for the band edges over many further k-points): 38 s on 16 vCPUs (AMD EPYC).", "Together these used 30 vCPU-minutes.", "Of these, the runs added for a study of the band edges with spin–orbit coupling (methods run: r²SCAN+SOC) used 10 vCPU-minutes.", "A calculation may also rest on runs that weren't added for it."]}}